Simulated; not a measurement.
{"formula": "CsMnP", "space_group": "P4/nmm", "property": "lattice thermal conductivity", "of": {"temperature_K": 300}, "method": {"name": "the phonons' Boltzmann equation with three-phonon, four-phonon and isotope scattering but none by spins, and wave-like tunnelling between branches, on forces from r²SCAN+rVV10", "program": "The DFT code, phono3py 4.13 and FourPhonon 1.3, with our own scripts for the force constants", "known_error": "In our test of r²SCAN+rVV10 near 300 K on 14 crystals of layers or chains, and none of molecules, it was typically a factor of 1.4 from the measured value, and mostly too high. None of those was a metal or a magnet, or held hydrogen."}, "notes": ["The conductivity is a mean over directions, for the perfect lattice as it is at 0 K, whether or not that survives to this temperature.", "The force constants were fitted to the forces in 28 randomly displaced supercells, with Born charges found by perturbation theory with PBEsol+U, on the crystal as relaxed in that, with a U of 3.9 eV on Mn.", "Across weak bonds the value is the least sure: in three layered crystals, other random supercells moved it by 11 to 24%, and the ratio of the best direction to the worst by up to 37%.", "The strongest bonds set the cubic forces' share, which says little of a loosely held atom.", "The carriers' medians are weighted by the heat that each mode carries, and that of the free path needn't be the product of the other two. These medians follow whichever modes still carry the heat, so more scattering can raise them.", "The carriers' speed along a direction is only its part that way, and the figures that name no direction are of the mean.", "Branches are counted from the lowest at each wavevector.", "The phonons' mesh has 2,023 wavevectors, and a listed mode's share of the heat is that of all its equivalent wavevectors together. The modes nearest Γ also stand for the longer waves that the mesh misses, so their shares, and those of the lowest frequencies, depend on the mesh.", "Tunnelling between branches is in the conductivity, and is left out of the shares of the heat and of the medians.", "The grains' walls are taken to scatter every phonon. The values by axis within one grain include tunnelling.", "The heat capacity and the diffusivity too are the vibrations' alone.", "Wavevectors q are in the reciprocal axes of the conventional cell.", "The remaining notes are on the crystal's structure and ground state.", "Without a U, the gap in r²SCAN+rVV10 of a compound with moments on an open d shell can be several times too narrow.", "r²SCAN+rVV10 can choose the wrong magnetic order, or give one to a crystal that really has none."], "caution": "The crystal's structure or ground state is in some doubt; see the notes after the results.", "values": {"conductivity_W_per_m_K": 3.8, "conductivity_by_axis_W_per_m_K": {"a": 5.0, "b": 5.0, "c": 1.2}, "isotopically_pure_conductivity_W_per_m_K": 3.8, "conductivity_in_100_nm_grains_W_per_m_K": 2.6, "conductivity_by_axis_within_one_100_nm_grain_W_per_m_K": {"a": 3.5, "b": 3.5, "c": 0.84}, "frequency_below_which_heat_is_carried_in_100_nm_grains_cm-1": {"50%": 52, "90%": 167}, "percent_of_heat_by_the_lowest_three_branches_in_100_nm_grains": 57, "lattice_thermal_diffusivity_mm2_per_s": 2.5, "isochoric_heat_capacity_MJ_per_m3_K": 1.48, "heat_carriers": {"median_free_path_nm": 37, "median_speed_km_per_s": 1.7, "median_lifetime_ps": 17, "percent_of_heat_capacity_that_carries_half_the_heat": 2.5}, "heat_carriers_along_the_best_direction": {"median_speed_km_per_s": 1.3, "median_lifetime_ps": 17, "percent_of_heat_capacity_that_carries_half_the_heat": 1.7}, "heat_carriers_along_the_worst_direction": {"median_speed_km_per_s": 0.89, "median_lifetime_ps": 20, "percent_of_heat_capacity_that_carries_half_the_heat": 0.93}, "frequency_below_which_heat_is_carried_cm-1": {"50%": 43, "90%": 155}, "percent_of_heat_by_frequency_cm-1": {"0 to 20": 12, "20 to 40": 32, "40 to 60": 23, "60 to 80": 10, "80 to 100": 2, "100 to 120": 3, "120 to 140": 3, "140 to 160": 6, "160 to 180": 4, "over 180": 5}, "percent_of_heat_by_branch": {"1": 26, "2": 20, "3": 22, "4": 3, "5": 5, "6": 3, "7 to 18": 21}, "modes_that_carry_the_most_heat": [{"branch": 3, "at": "q = (1/17, 0, 0)", "equivalent_wavevectors": 4, "frequency_cm-1": 18, "speed_km_per_s": 3.9, "lifetime_ps": 110, "percent_of_heat": 3.8}, {"branch": 2, "at": "q = (1/17, 0, 0)", "equivalent_wavevectors": 4, "frequency_cm-1": 12, "speed_km_per_s": 2.6, "lifetime_ps": 110, "percent_of_heat": 1.9}, {"branch": 3, "at": "q = (1/17, 1/17, 0)", "equivalent_wavevectors": 4, "frequency_cm-1": 25, "speed_km_per_s": 3.7, "lifetime_ps": 59, "percent_of_heat": 1.7}, {"branch": 3, "at": "q = (1/17, 0, 1/7)", "equivalent_wavevectors": 8, "frequency_cm-1": 23, "speed_km_per_s": 3.5, "lifetime_ps": 29, "percent_of_heat": 1.6}, {"branch": 3, "at": "q = (2/17, 1/17, 0)", "equivalent_wavevectors": 8, "frequency_cm-1": 39, "speed_km_per_s": 3.3, "lifetime_ps": 42, "percent_of_heat": 1.6}, {"branch": 2, "at": "q = (2/17, 1/17, 1/7)", "equivalent_wavevectors": 16, "frequency_cm-1": 29, "speed_km_per_s": 2.2, "lifetime_ps": 44, "percent_of_heat": 1.5}, {"branch": 3, "at": "q = (1/17, 1/17, 1/7)", "equivalent_wavevectors": 8, "frequency_cm-1": 29, "speed_km_per_s": 3.4, "lifetime_ps": 31, "percent_of_heat": 1.4}, {"branch": 3, "at": "q = (2/17, 1/17, 1/7)", "equivalent_wavevectors": 16, "frequency_cm-1": 41, "speed_km_per_s": 3.1, "lifetime_ps": 21, "percent_of_heat": 1.4}], "heat_capacity_weighted_anharmonic_linewidth_percent_of_frequency": 1.1, "cubic_forces_at_classical_thermal_displacements_percent_of_harmonic": 21, "four_phonon_percent_of_heat_carrying_phonons_scattering": 11, "tunnelling_percent_of_conductivity": 1}, "structure": {"origin_choice": 2, "cell": {"a": 4.223, "c": 8.854}, "sites": [["Cs", "2c", 0.25, 0.25, 0.3483], ["Mn", "2a", 0.75, 0.25, 0], ["P", "2c", 0.25, 0.25, 0.8519]], "relaxed_in": "r²SCAN+rVV10", "starting_structure": "a calculated one from the Materials Project"}, "ground_state": {"method": "r²SCAN+rVV10", "program": "dft", "energy_above_hull_meV_per_atom": 0, "magnetic_order": "antiferromagnetic"}, "notes_on_the_results": {"notes": ["The forces are those of the antiferromagnetic state that was calculated, at 0 K. Its spins then have less symmetry than the crystal, so the fit averages the force constants over their domains, and misses the harmonic forces by 0.7%. Heat that the spins carry is left out, and so is their scattering of phonons. That scattering would lower the lattice's part, above all where the spins are disordered. In our test at 300 K, MnF₂, MnO and MnTe, and NiO and Fe₂O₃ with a U, came out at 0.7 to 1.4 times their measured conductivities, but Cr₂O₃ at 3.4 times.", "The conductivity would be 17% higher without four-phonon scattering, and 8% lower in the relaxation-time approximation.", "Our own correction for the longest sound waves, which phono3py's mesh samples poorly, gives 6% of the conductivity.", "By the fitted force constants, the lowest optical mode at Γ is 63 cm⁻¹, moving the atoms mostly perpendicular to c, with 99% of its kinetic energy on Cs; and the lowest mode of the waves that double the cell, at Z, is 29 cm⁻¹, moving the atoms mostly perpendicular to c, with 53% of its kinetic energy on Cs, 31% on Mn and 16% on P. Under 40 cm⁻¹ the fit can be off by tens of cm⁻¹, and can hide a weak instability. A mode can be low because its atoms are heavy, so these shares needn't show which atom is held most loosely.", "A separate calculation of its harmonic spectrum, by frozen waves, found no imaginary mode at its own wavevectors.", "The remaining notes are on the crystal's structure and ground state.", "The crystal's relaxation moved far from the starting structure."]}, "run_times": {"this_property": ["Drawing of randomly displaced supercells: 2 s on 4 vCPUs (AMD EPYC).", "r²SCAN+rVV10 single point, 32 runs (spin-polarised): from 36 s (72 atoms, 6 k-points) to 3.0 min (120 atoms, 9 k-points) on 16 vCPUs, summing to 41 min.", "PBEsol+U single point (24 atoms, 32 k-points, spin-polarised): 16 s on 4 vCPUs (AMD EPYC).", "PBEsol+U single point (24 atoms, 72 k-points, spin-polarised): 11 s on 16 vCPUs (AMD EPYC).", "PBEsol+U relaxation (24 atoms, 32 k-points, spin-polarised, 5 steps): 17 s on 16 vCPUs (AMD EPYC).", "PBEsol+U single point with band energies, 2 runs (24 atoms, 72 k-points, spin-polarised): 14 s (bands at 6 k-points) and 27 s (bands at 34 k-points) on 16 vCPUs (AMD EPYC).", "PBEsol+U DFPT permittivity and Born charges with their ground state (24 atoms, 49 k-points, further k-points of its own for the field's response, spin-polarised): 1.7 min on 16 vCPUs (AMD EPYC).", "phono3py and FourPhonon, phonon Boltzmann transport with three-phonon scattering and randomly sampled four-phonon processes, after a fit of force constants to given forces (6 atoms, 2,023 three-phonon q-points): 3.5 min on 16 vCPUs (AMD EPYC).", "Together these used 13 vCPU-hours."]}}